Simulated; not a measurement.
{"formula": "MgMoRu2", "space_group": "Fm-3m", "property": "Bader charges", "method": {"name": "r²SCAN, with Bader's analysis of the density", "program": "our DFT code", "known_error": "In our tests on over 100 crystals, our DFT code's and VASP's mean charges of an element differed by 0.01 e in the median, and by about 0.3 e at most, in perchlorates, where our DFT code's match a calculation with all the electrons."}, "notes": ["A Bader charge is not an oxidation state: in a salt it's usually smaller, and in an alloy it also counts how the atoms share the space.", "Our own script averages the atoms' charges, and gives any maximum of the density on a bond between two like atoms of a non-metal or metalloid to those atoms.", "Electrons between the atoms, as in an electride, count as an atom's unless the density has a maximum there."], "structure": {"cell": {"a": 6.143}, "sites": [["Mg", "4a", 0, 0, 0], ["Mo", "4b", 0.5, 0.5, 0.5], ["Ru", "8c", 0.25, 0.25, 0.25]], "relaxed_in": "r²SCAN", "starting_structure": "a calculated one from the Alexandria database"}, "values": {"mean_charges_e": {"Mg": 1.59, "Mo": 0.62, "Ru": -1.11}, "mean_basin_volumes_Å3": {"Mg": 4.7, "Mo": 14.6, "Ru": 19.3}}, "ground_state": {"method": "r²SCAN", "program": "our DFT code", "energy_above_hull_meV_per_atom": 0, "magnetic_order": "none"}, "run_times": {"this_property": ["Our DFT code, r²SCAN single point with Bader charges (4 atoms, 15×15×15 k-mesh): 10 s on 4 vCPUs (AMD EPYC)."]}}